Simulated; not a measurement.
{"formula": "NaH2F3", "space_group": "Pnma", "property": "orbital make-up of the electronic states", "method": {"name": "r²SCAN, with Löwdin's projections of the states", "program": "our DFT code", "known_error": "In our tests on 61 crystals, our DFT code and VASP agreed within 0.05 eV on a centre and 1 point on a share nine times in ten, but another choice of orbitals often changes a share by 10 to 60% of itself, and typically moves a centre by 0.1 eV, or by 0.3 for an early metal's d and 0.7 for a metal's p."}, "notes": ["Our DFT code projects the states on free atoms' orbitals, made orthogonal by Löwdin's method, and our own script averages over energy, so counts and shares are approximate.", "A shell's centre is the mean energy of the middle 80% of its filled states, over all its element's atoms, and its marks are the means around their 10% and 90% points. Its count includes its share of the bonds, so a formally empty shell has one too.", "What a shell has below the lowest energy that is counted, as in the 2s bands of N, O and F, is left out, so its count can be short.", "Energies are from the valence-band top, and states are counted down to −12 eV. A shell may have gaps between its marks, so its centre is a mean and needn't be a level. Weight in a distant band can pull a mark far out, and the centre too.", "The shares of the highest filled and the lowest empty state are means over any states that are degenerate with them. Those within 0.3 eV can differ, since a flatter band nearby can outweigh that state.", "The remaining notes are on the crystal's structure and ground state.", "The gap of a halide in r²SCAN is typically 25 to 35% too narrow, by our tests."], "caution": "Some of these results are doubtful; see the notes after them.", "values": {"filled_shells": {"H 1s": {"electrons_per_atom": 0.3, "centre_eV": -4.68, "lower_mark_eV": -5.1, "upper_mark_eV": -4.0}, "F 2p": {"electrons_per_atom": 5.7, "centre_eV": -1.09, "lower_mark_eV": -4.6, "upper_mark_eV": -0.2}}, "shares_within_0.3_eV_of_the_valence_band_top_percent": {"F 2p": 99}, "shares_within_0.3_eV_of_the_conduction_band_bottom_percent": {"H 1s": 14, "F 2p": 2, "the rest": 85}, "shares_of_the_highest_filled_state_percent": {"F 2p": 100}, "shares_of_the_lowest_empty_state_percent": {"H 1s": 13, "F 2p": 1, "the rest": 86}}, "structure": {"cell": {"a": 7.886, "b": 3.429, "c": 9.627}, "sites": [["Na", "4c", 0.1215, 0.25, 0.2287], ["H", "4c", 0.1, 0.25, 0.6137], ["H", "4c", 0.3207, 0.25, 0.4663], ["F", "4c", 0.2718, 0.25, 0.598], ["F", "4c", 0.3584, 0.25, 0.3659], ["F", "4c", 0.4758, 0.25, 0.8661]], "relaxed_in": "r²SCAN", "starting_structure": "a calculated one from the Open Quantum Materials Database"}, "ground_state": {"method": "r²SCAN", "program": "our DFT code", "energy_above_hull_meV_per_atom": 0, "magnetic_order": "none"}, "notes_on_the_results": {"notes": ["The rest of the states lies in shells that aren't named, such as most elements' outer s, or in no orbital, as between the atoms. At the conduction-band bottom it is so large that the named shells are a poor description. Most metals' empty p shells aren't projected on, so their neighbours' counts and shares take in part of that weight."]}, "run_times": {"this_property": ["Our DFT code, r²SCAN single point with density of states (24 atoms, 84 k-points, 672-point k-mesh for the density of states): 10 s on 16 vCPUs (AMD EPYC)."]}}